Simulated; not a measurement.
{"series": "XPS lines: the O vacancy in a stack of Al₂O₃ on cation-terminated In₀.₅Ga₀.₅As(001), by its depth at interface 2, the lower cation-terminated (001) face of In₀.₅Ga₀.₅As under Al₂O₃", "what_changes": "its depth. The atom with the hole differs too, as each member says", "about": "These values are gathered from the members' own records, and the series may have further members that aren't given here. A pair of members is compared in the methods that have both. The methods disagree on it if two put it in opposite orders, each by more than any stated margin, and it's otherwise too close to tell if one is within that margin. Signs are counted likewise. A percentage is null where the mean size is within the margin. Agreement between methods doesn't show that they're right.", "quantities": [{"quantity": "the change that the defect makes in an atom's Al 2p binding energy, in eV, with the defect in charge 0", "methods_and_checks": ["XPS binding energies by ΔSCF in VASP 6.6.1, with plane waves to 420 eV and PAW potentials, in the screened hybrid HSE06, the meta-GGA r²SCAN and the GGA PBEsol, each self-consistent. A binding energy is the total energy with one core electron taken from one atom, less the ground state's, with the atoms held. The valence electrons relax about the hole. The hole is spherical and has no spin, and the other core electrons are frozen, so there are no multiplets, spin–orbit splittings, satellites or widths. The structures were relaxed beforehand in our DFT code's HSE06. The runs have the one k-point (¼, ¼, ¼). The electron leaves the cell, and the hole's periodic images are removed by this study's own solution of Komsa and Pasquarello's model, with the layers' calculated optical permittivities. That leaves a lone hole at its nearest interface, with the thick layer on each side going on for ever, and with any layer of under 8.5 Å between them as it is. No layer has free carriers. The defect has the lowest form that a search found near its site, from starts that were built by rule or proposed by learned potentials. It's named as it was built, and its bonds show what it became. Only a few of the added and near atoms have a hole. Most near ones were picked for a bond to an added atom or for the largest change of their potential in our DFT code, so they aren't typical. Each charge has the spin that a search for lower electronic states found in our DFT code, and keeps it with the hole. Of the charges that stayed at the defect, those given are up to three that HSE06 has lowest as the Fermi level crosses the gap of In₀.₅Ga₀.₅As, with the one at its top, and the neutral one of a bare O vacancy. None under −4 was tried, and those over +4 only for some impurities and added protons. The defect's own images are removed by that model too, with static permittivities, and its cell is lined up with the clean stack at the far atoms. Each binding energy is calculated as a difference from the same line in a gas, and put on an absolute scale by the measured Al 2p at 79.33 eV in Al(C₅H₇O₂)₃ (as given in Schaaf, Lawrence Berkeley Laboratory preprint LBL-4176, 1975, on an old scale that is probably about 0.2 eV low). A shift uses no measured value. The valence edge of In₀.₅Ga₀.₅As is its bulk's, at the layer's middle in the clean stack, in each functional's own bands, and a crystal's includes spin–orbit coupling. Its distance from this cell's last filled level is our DFT code's, with r²SCAN's for PBEsol. A measurement from the Fermi level is higher by that level's height over the edge. Against measurements, this study's HSE06 values (r²SCAN's at metals) were off on average by 0.32 eV (28.4%) in 55 shifts of atoms at interfaces or defects (with the right sign in 50 of the 51 of 0.3 eV or more), 0.33 eV (12.1%) in 16 shifts between layers (with the right sign in 16 of the 16 of 0.3 eV or more) and 0.42 eV (42% of a typical shift of 1 eV) in 38 lines counted from another element's or from a metal's Fermi level. Our marks are 25% with nine right signs in ten for each of the first two groups, and 0.5 eV for the third. By those, the first misses. Without GeO₂'s values, whose miss led us to change Ge's PAW file, the first group was 0.29 eV (26.6%) off, and the first misses. 49 more measured values have no calculated one. A measured peak's assignment to a bonding is itself often inferred, and some were measured on another shell, as Ga's and Ge's 3d. As a test of the frozen core, HSE06's shifts between gas molecules were set against all-electron ΔSCF in PySCF: Al 2p was, on average over 2 shifts, 0.15 eV (12%) off. Each value is one atom's, in one small model, and atoms of one bonding differ by a few tenths of an eV in a glass. The core is frozen but for the hole."], "members": [{"member": "a vacancy of O (built at O255), 5.8 Å into the amorphous Al₂O₃ from interface 2: Al222, 1.6 Å from the defect's centre, with bonds to three O and one Al", "r²SCAN": -0.9, "PBEsol": -0.77}, {"member": "a vacancy of O (built at O240), 4.5 Å into the amorphous Al₂O₃ from interface 2: Al193, 2.0 Å from the defect's centre, with bonds to four O", "HSE06": -0.5, "r²SCAN": -0.56, "PBEsol": -0.46}, {"member": "a vacancy of O (built at O201), 3.3 Å into the amorphous Al₂O₃ from interface 2: Al213, 1.7 Å from the defect's centre, with bonds to four O", "r²SCAN": -0.28}, {"member": "a vacancy of O (built at O175), 1.7 Å into the amorphous Al₂O₃ from interface 2: Al221, 1.9 Å from the defect's centre, with bonds to four O", "note": "With the defect in charge 0, some of its carriers may lie in one of the stack's own traps, and not on the defect; 7 bonds beyond the defect's own atoms have formed or broken, so the changes include a rearrangement of the stack.", "HSE06": 0.9}, {"member": "a vacancy of O (built at O117), 0.8 Å into the amorphous Al₂O₃ from interface 2: Al135, 2.9 Å from the defect's centre, with bonds to four O", "HSE06": 0.54, "r²SCAN": 0.53, "PBEsol": 0.51}, {"member": "a vacancy of O (built at O128), at interface 2: Al140, 1.8 Å from the defect's centre, with bonds to four O", "note": "With the defect in charge 0, some of its carriers may lie in one of the stack's own traps, and not on the defect; O175 lies 1.3 Å from its own site in the clean stack; 6 bonds beyond the defect's own atoms have formed or broken, so the changes include a rearrangement of the stack."}]}, {"quantity": "the change that the defect makes in an atom's Al 2p binding energy, in eV, with the defect in charge +2", "methods_and_checks": ["XPS binding energies by ΔSCF in VASP 6.6.1, with plane waves to 420 eV and PAW potentials, in the screened hybrid HSE06, the meta-GGA r²SCAN and the GGA PBEsol, each self-consistent. A binding energy is the total energy with one core electron taken from one atom, less the ground state's, with the atoms held. The valence electrons relax about the hole. The hole is spherical and has no spin, and the other core electrons are frozen, so there are no multiplets, spin–orbit splittings, satellites or widths. The structures were relaxed beforehand in our DFT code's HSE06. The runs have the one k-point (¼, ¼, ¼). The electron leaves the cell, and the hole's periodic images are removed by this study's own solution of Komsa and Pasquarello's model, with the layers' calculated optical permittivities. That leaves a lone hole at its nearest interface, with the thick layer on each side going on for ever, and with any layer of under 8.5 Å between them as it is. No layer has free carriers. The defect has the lowest form that a search found near its site, from starts that were built by rule or proposed by learned potentials. It's named as it was built, and its bonds show what it became. Only a few of the added and near atoms have a hole. Most near ones were picked for a bond to an added atom or for the largest change of their potential in our DFT code, so they aren't typical. Each charge has the spin that a search for lower electronic states found in our DFT code, and keeps it with the hole. Of the charges that stayed at the defect, those given are up to three that HSE06 has lowest as the Fermi level crosses the gap of In₀.₅Ga₀.₅As, with the one at its top, and the neutral one of a bare O vacancy. None under −4 was tried, and those over +4 only for some impurities and added protons. The defect's own images are removed by that model too, with static permittivities, and its cell is lined up with the clean stack at the far atoms. Each binding energy is calculated as a difference from the same line in a gas, and put on an absolute scale by the measured Al 2p at 79.33 eV in Al(C₅H₇O₂)₃ (as given in Schaaf, Lawrence Berkeley Laboratory preprint LBL-4176, 1975, on an old scale that is probably about 0.2 eV low). A shift uses no measured value. The valence edge of In₀.₅Ga₀.₅As is its bulk's, at the layer's middle in the clean stack, in each functional's own bands, and a crystal's includes spin–orbit coupling. Its distance from this cell's last filled level is our DFT code's, with r²SCAN's for PBEsol. A measurement from the Fermi level is higher by that level's height over the edge. Against measurements, this study's HSE06 values (r²SCAN's at metals) were off on average by 0.32 eV (28.4%) in 55 shifts of atoms at interfaces or defects (with the right sign in 50 of the 51 of 0.3 eV or more), 0.33 eV (12.1%) in 16 shifts between layers (with the right sign in 16 of the 16 of 0.3 eV or more) and 0.42 eV (42% of a typical shift of 1 eV) in 38 lines counted from another element's or from a metal's Fermi level. Our marks are 25% with nine right signs in ten for each of the first two groups, and 0.5 eV for the third. By those, the first misses. Without GeO₂'s values, whose miss led us to change Ge's PAW file, the first group was 0.29 eV (26.6%) off, and the first misses. 49 more measured values have no calculated one. A measured peak's assignment to a bonding is itself often inferred, and some were measured on another shell, as Ga's and Ge's 3d. As a test of the frozen core, HSE06's shifts between gas molecules were set against all-electron ΔSCF in PySCF: Al 2p was, on average over 2 shifts, 0.15 eV (12%) off. Each value is one atom's, in one small model, and atoms of one bonding differ by a few tenths of an eV in a glass. The core is frozen but for the hole."], "members": [{"member": "a vacancy of O (built at O255), 5.8 Å into the amorphous Al₂O₃ from interface 2: Al222, 3.5 Å from the defect's centre, with bonds to five O", "note": "With the defect in charge +2, Al222 lies 1.7 Å from its own site in the clean stack.", "HSE06": 0.77, "r²SCAN": 0.75, "PBEsol": 0.63}, {"member": "a vacancy of O (built at O240), 4.5 Å into the amorphous Al₂O₃ from interface 2: Al193, 2.2 Å from the defect's centre, with bonds to four O", "HSE06": 1.23, "r²SCAN": 1.16, "PBEsol": 1.1}, {"member": "a vacancy of O (built at O201), 3.3 Å into the amorphous Al₂O₃ from interface 2: Al213, 2.2 Å from the defect's centre, with bonds to four O", "HSE06": 0.99, "r²SCAN": 0.91, "PBEsol": 0.81}, {"member": "a vacancy of O (built at O175), 1.7 Å into the amorphous Al₂O₃ from interface 2: Al221, 2.0 Å from the defect's centre, with bonds to four O", "HSE06": 1.49, "PBEsol": 1.39}, {"member": "a vacancy of O (built at O117), 0.8 Å into the amorphous Al₂O₃ from interface 2: Al135, 2.9 Å from the defect's centre, with bonds to four O", "HSE06": 1.25, "r²SCAN": 1.23, "PBEsol": 1.16}, {"member": "a vacancy of O (built at O128), at interface 2: Al140, 1.9 Å from the defect's centre, with bonds to four O", "HSE06": 1.11, "r²SCAN": 1.05, "PBEsol": 0.99}]}, {"quantity": "the change that the defect makes in an atom's O 1s binding energy, in eV, with the defect in charge 0", "methods_and_checks": ["XPS binding energies by ΔSCF in VASP 6.6.1, with plane waves to 420 eV and PAW potentials, in the screened hybrid HSE06, the meta-GGA r²SCAN and the GGA PBEsol, each self-consistent. A binding energy is the total energy with one core electron taken from one atom, less the ground state's, with the atoms held. The valence electrons relax about the hole. The hole is spherical and has no spin, and the other core electrons are frozen, so there are no multiplets, spin–orbit splittings, satellites or widths. The structures were relaxed beforehand in our DFT code's HSE06. The runs have the one k-point (¼, ¼, ¼). The electron leaves the cell, and the hole's periodic images are removed by this study's own solution of Komsa and Pasquarello's model, with the layers' calculated optical permittivities. That leaves a lone hole at its nearest interface, with the thick layer on each side going on for ever, and with any layer of under 8.5 Å between them as it is. No layer has free carriers. The defect has the lowest form that a search found near its site, from starts that were built by rule or proposed by learned potentials. It's named as it was built, and its bonds show what it became. Only a few of the added and near atoms have a hole. Most near ones were picked for a bond to an added atom or for the largest change of their potential in our DFT code, so they aren't typical. Each charge has the spin that a search for lower electronic states found in our DFT code, and keeps it with the hole. Of the charges that stayed at the defect, those given are up to three that HSE06 has lowest as the Fermi level crosses the gap of In₀.₅Ga₀.₅As, with the one at its top, and the neutral one of a bare O vacancy. None under −4 was tried, and those over +4 only for some impurities and added protons. The defect's own images are removed by that model too, with static permittivities, and its cell is lined up with the clean stack at the far atoms. Each binding energy is calculated as a difference from the same line in a gas, and put on an absolute scale by the measured O 1s at 539.9 eV in H₂O (as given in Huang, J. Chem. Theory Comput., 20, 7990, 2024). A shift uses no measured value. The valence edge of In₀.₅Ga₀.₅As is its bulk's, at the layer's middle in the clean stack, in each functional's own bands, and a crystal's includes spin–orbit coupling. Its distance from this cell's last filled level is our DFT code's, with r²SCAN's for PBEsol. A measurement from the Fermi level is higher by that level's height over the edge. Against measurements, this study's HSE06 values (r²SCAN's at metals) were off on average by 0.32 eV (28.4%) in 55 shifts of atoms at interfaces or defects (with the right sign in 50 of the 51 of 0.3 eV or more), 0.33 eV (12.1%) in 16 shifts between layers (with the right sign in 16 of the 16 of 0.3 eV or more) and 0.42 eV (42% of a typical shift of 1 eV) in 38 lines counted from another element's or from a metal's Fermi level. Our marks are 25% with nine right signs in ten for each of the first two groups, and 0.5 eV for the third. By those, the first misses. Without GeO₂'s values, whose miss led us to change Ge's PAW file, the first group was 0.29 eV (26.6%) off, and the first misses. 49 more measured values have no calculated one. A measured peak's assignment to a bonding is itself often inferred, and some were measured on another shell, as Ga's and Ge's 3d. Of the shifts in the first two groups, O's 12 were 0.50 eV (32.1%) off. As a test of the frozen core, HSE06's shifts between gas molecules were set against all-electron ΔSCF in PySCF: O 1s was, on average over 15 shifts, 0.02 eV (1%) off. Each value is one atom's, in one small model, and atoms of one bonding differ by a few tenths of an eV in a glass. The core is frozen but for the hole."], "members": [{"member": "a vacancy of O (built at O255), 5.8 Å into the amorphous Al₂O₃ from interface 2: O194, 2.6 Å from the defect's centre, with bonds to three Al", "HSE06": -0.01, "r²SCAN": -0.01, "PBEsol": 0.0}, {"member": "a vacancy of O (built at O255), 5.8 Å into the amorphous Al₂O₃ from interface 2: O243, 5.5 Å from the defect's centre, with bonds to three Al", "note": "Going by the potential at this atom in our DFT code's HSE06, a cell of twice the area would add -0.25 eV to its line."}, {"member": "a vacancy of O (built at O255), 5.8 Å into the amorphous Al₂O₃ from interface 2: O254, 4.1 Å from the defect's centre, with bonds to three Al", "HSE06": 0.05, "r²SCAN": 0.05, "PBEsol": 0.05}, {"member": "a vacancy of O (built at O240), 4.5 Å into the amorphous Al₂O₃ from interface 2: O127, 4.7 Å from the defect's centre, with bonds to two Al and one In", "HSE06": -0.04, "r²SCAN": -0.04, "PBEsol": -0.02}, {"member": "a vacancy of O (built at O240), 4.5 Å into the amorphous Al₂O₃ from interface 2: O204, 2.6 Å from the defect's centre, with bonds to three Al", "r²SCAN": -0.2, "PBEsol": -0.16}, {"member": "a vacancy of O (built at O240), 4.5 Å into the amorphous Al₂O₃ from interface 2: O255, 2.6 Å from the defect's centre, with bonds to three Al", "HSE06": -0.36, "r²SCAN": -0.34, "PBEsol": -0.29}, {"member": "a vacancy of O (built at O201), 3.3 Å into the amorphous Al₂O₃ from interface 2: O165, 2.8 Å from the defect's centre, with bonds to three Al", "HSE06": 0.48, "r²SCAN": 0.46, "PBEsol": 0.45}, {"member": "a vacancy of O (built at O201), 3.3 Å into the amorphous Al₂O₃ from interface 2: O227, 2.5 Å from the defect's centre, with bonds to three Al", "HSE06": -0.13, "r²SCAN": -0.12}, {"member": "a vacancy of O (built at O201), 3.3 Å into the amorphous Al₂O₃ from interface 2: O232, 4.6 Å from the defect's centre, with bonds to three Al", "HSE06": -0.08, "r²SCAN": -0.07, "PBEsol": -0.07}, {"member": "a vacancy of O (built at O175), 1.7 Å into the amorphous Al₂O₃ from interface 2: O169, 2.3 Å from the defect's centre, with bonds to three Al", "note": "With the defect in charge 0, some of its carriers may lie in one of the stack's own traps, and not on the defect; 7 bonds beyond the defect's own atoms have formed or broken, so the changes include a rearrangement of the stack."}, {"member": "a vacancy of O (built at O175), 1.7 Å into the amorphous Al₂O₃ from interface 2: O228, 1.6 Å from the defect's centre, with bonds to three Al", "note": "With the defect in charge 0, some of its carriers may lie in one of the stack's own traps, and not on the defect; 7 bonds beyond the defect's own atoms have formed or broken, so the changes include a rearrangement of the stack."}, {"member": "a vacancy of O (built at O117), 0.8 Å into the amorphous Al₂O₃ from interface 2: O153, 2.9 Å from the defect's centre, with bonds to three Al", "HSE06": 0.51, "r²SCAN": 0.49, "PBEsol": 0.47}, {"member": "a vacancy of O (built at O117), 0.8 Å into the amorphous Al₂O₃ from interface 2: O185, 4.8 Å from the defect's centre, with bonds to four Al", "r²SCAN": 0.84, "PBEsol": 0.8}, {"member": "a vacancy of O (built at O128), at interface 2: O118, 5.0 Å from the defect's centre, with bonds to one Al, one Ga and one In", "note": "With the defect in charge 0, some of its carriers may lie in one of the stack's own traps, and not on the defect; O175 lies 1.3 Å from its own site in the clean stack; 6 bonds beyond the defect's own atoms have formed or broken, so the changes include a rearrangement of the stack."}, {"member": "a vacancy of O (built at O128), at interface 2: O175, 1.4 Å from the defect's centre, with bonds to two Al and one Ga", "note": "With the defect in charge 0, some of its carriers may lie in one of the stack's own traps, and not on the defect; O175 lies 1.3 Å from its own site in the clean stack; 6 bonds beyond the defect's own atoms have formed or broken, so the changes include a rearrangement of the stack."}]}, {"quantity": "the change that the defect makes in an atom's O 1s binding energy, in eV, with the defect in charge +2", "methods_and_checks": ["XPS binding energies by ΔSCF in VASP 6.6.1, with plane waves to 420 eV and PAW potentials, in the screened hybrid HSE06, the meta-GGA r²SCAN and the GGA PBEsol, each self-consistent. A binding energy is the total energy with one core electron taken from one atom, less the ground state's, with the atoms held. The valence electrons relax about the hole. The hole is spherical and has no spin, and the other core electrons are frozen, so there are no multiplets, spin–orbit splittings, satellites or widths. The structures were relaxed beforehand in our DFT code's HSE06. The runs have the one k-point (¼, ¼, ¼). The electron leaves the cell, and the hole's periodic images are removed by this study's own solution of Komsa and Pasquarello's model, with the layers' calculated optical permittivities. That leaves a lone hole at its nearest interface, with the thick layer on each side going on for ever, and with any layer of under 8.5 Å between them as it is. No layer has free carriers. The defect has the lowest form that a search found near its site, from starts that were built by rule or proposed by learned potentials. It's named as it was built, and its bonds show what it became. Only a few of the added and near atoms have a hole. Most near ones were picked for a bond to an added atom or for the largest change of their potential in our DFT code, so they aren't typical. Each charge has the spin that a search for lower electronic states found in our DFT code, and keeps it with the hole. Of the charges that stayed at the defect, those given are up to three that HSE06 has lowest as the Fermi level crosses the gap of In₀.₅Ga₀.₅As, with the one at its top, and the neutral one of a bare O vacancy. None under −4 was tried, and those over +4 only for some impurities and added protons. The defect's own images are removed by that model too, with static permittivities, and its cell is lined up with the clean stack at the far atoms. Each binding energy is calculated as a difference from the same line in a gas, and put on an absolute scale by the measured O 1s at 539.9 eV in H₂O (as given in Huang, J. Chem. Theory Comput., 20, 7990, 2024). A shift uses no measured value. The valence edge of In₀.₅Ga₀.₅As is its bulk's, at the layer's middle in the clean stack, in each functional's own bands, and a crystal's includes spin–orbit coupling. Its distance from this cell's last filled level is our DFT code's, with r²SCAN's for PBEsol. A measurement from the Fermi level is higher by that level's height over the edge. Against measurements, this study's HSE06 values (r²SCAN's at metals) were off on average by 0.32 eV (28.4%) in 55 shifts of atoms at interfaces or defects (with the right sign in 50 of the 51 of 0.3 eV or more), 0.33 eV (12.1%) in 16 shifts between layers (with the right sign in 16 of the 16 of 0.3 eV or more) and 0.42 eV (42% of a typical shift of 1 eV) in 38 lines counted from another element's or from a metal's Fermi level. Our marks are 25% with nine right signs in ten for each of the first two groups, and 0.5 eV for the third. By those, the first misses. Without GeO₂'s values, whose miss led us to change Ge's PAW file, the first group was 0.29 eV (26.6%) off, and the first misses. 49 more measured values have no calculated one. A measured peak's assignment to a bonding is itself often inferred, and some were measured on another shell, as Ga's and Ge's 3d. Of the shifts in the first two groups, O's 12 were 0.50 eV (32.1%) off. As a test of the frozen core, HSE06's shifts between gas molecules were set against all-electron ΔSCF in PySCF: O 1s was, on average over 15 shifts, 0.02 eV (1%) off. Each value is one atom's, in one small model, and atoms of one bonding differ by a few tenths of an eV in a glass. The core is frozen but for the hole."], "members": [{"member": "a vacancy of O (built at O255), 5.8 Å into the amorphous Al₂O₃ from interface 2: O194, 2.8 Å from the defect's centre, with bonds to three Al", "note": "With the defect in charge +2, Al222 lies 1.7 Å from its own site in the clean stack.", "r²SCAN": 0.2, "PBEsol": 0.18}, {"member": "a vacancy of O (built at O255), 5.8 Å into the amorphous Al₂O₃ from interface 2: O243, 5.2 Å from the defect's centre, with bonds to four Al", "note": "With the defect in charge +2, Al222 lies 1.7 Å from its own site in the clean stack.", "HSE06": 1.81, "r²SCAN": 1.76, "PBEsol": 1.65}, {"member": "a vacancy of O (built at O255), 5.8 Å into the amorphous Al₂O₃ from interface 2: O254, 3.9 Å from the defect's centre, with bonds to four Al", "note": "With the defect in charge +2, Al222 lies 1.7 Å from its own site in the clean stack.", "r²SCAN": 1.43, "PBEsol": 1.34}, {"member": "a vacancy of O (built at O240), 4.5 Å into the amorphous Al₂O₃ from interface 2: O127, 4.6 Å from the defect's centre, with bonds to three Al and one In", "HSE06": 1.33, "r²SCAN": 1.31, "PBEsol": 1.22}, {"member": "a vacancy of O (built at O240), 4.5 Å into the amorphous Al₂O₃ from interface 2: O204, 1.6 Å from the defect's centre, with bonds to two Al", "HSE06": 0.69, "r²SCAN": 0.69, "PBEsol": 0.59}, {"member": "a vacancy of O (built at O240), 4.5 Å into the amorphous Al₂O₃ from interface 2: O255, 2.5 Å from the defect's centre, with bonds to three Al", "HSE06": 1.75, "r²SCAN": 1.72, "PBEsol": 1.6}, {"member": "a vacancy of O (built at O201), 3.3 Å into the amorphous Al₂O₃ from interface 2: O165, 2.7 Å from the defect's centre, with bonds to three Al", "HSE06": 1.61, "r²SCAN": 1.56, "PBEsol": 1.46}, {"member": "a vacancy of O (built at O201), 3.3 Å into the amorphous Al₂O₃ from interface 2: O227, 2.5 Å from the defect's centre, with bonds to three Al", "HSE06": 0.96, "r²SCAN": 0.93}, {"member": "a vacancy of O (built at O201), 3.3 Å into the amorphous Al₂O₃ from interface 2: O232, 4.2 Å from the defect's centre, with bonds to four Al", "HSE06": 1.55, "r²SCAN": 1.51, "PBEsol": 1.41}, {"member": "a vacancy of O (built at O175), 1.7 Å into the amorphous Al₂O₃ from interface 2: O169, 2.2 Å from the defect's centre, with bonds to three Al", "HSE06": 1.97, "r²SCAN": 1.94, "PBEsol": 1.81}, {"member": "a vacancy of O (built at O175), 1.7 Å into the amorphous Al₂O₃ from interface 2: O228, 1.7 Å from the defect's centre, with bonds to three Al", "HSE06": 2.91, "r²SCAN": 2.86, "PBEsol": 2.68}, {"member": "a vacancy of O (built at O117), 0.8 Å into the amorphous Al₂O₃ from interface 2: O153, 2.9 Å from the defect's centre, with bonds to three Al", "HSE06": 0.92, "r²SCAN": 0.88, "PBEsol": 0.84}, {"member": "a vacancy of O (built at O117), 0.8 Å into the amorphous Al₂O₃ from interface 2: O185, 4.8 Å from the defect's centre, with bonds to four Al", "HSE06": 1.4, "r²SCAN": 1.38, "PBEsol": 1.31}, {"member": "a vacancy of O (built at O128), at interface 2: O118, 5.0 Å from the defect's centre, with bonds to one Al, one Ga and one In", "note": "Going by the potential at this atom in our DFT code's HSE06, a cell of twice the area would add +0.12 eV to its line.", "r²SCAN": 1.32, "PBEsol": 1.21}, {"member": "a vacancy of O (built at O128), at interface 2: O175, 1.5 Å from the defect's centre, with bonds to two Al and one Ga", "HSE06": 0.66, "r²SCAN": 0.61, "PBEsol": 0.57}]}, {"quantity": "the change that the defect makes in an atom's Ga 2p binding energy, in eV, with the defect in charge 0", "methods_and_checks": ["XPS binding energies by ΔSCF in VASP 6.6.1, with plane waves to 420 eV and PAW potentials, in the screened hybrid HSE06, the meta-GGA r²SCAN and the GGA PBEsol, each self-consistent. A binding energy is the total energy with one core electron taken from one atom, less the ground state's, with the atoms held. The valence electrons relax about the hole. The hole is spherical and has no spin, and the other core electrons are frozen, so there are no multiplets, spin–orbit splittings, satellites or widths. The structures were relaxed beforehand in our DFT code's HSE06. The runs have the one k-point (¼, ¼, ¼). The electron leaves the cell, and the hole's periodic images are removed by this study's own solution of Komsa and Pasquarello's model, with the layers' calculated optical permittivities. That leaves a lone hole at its nearest interface, with the thick layer on each side going on for ever, and with any layer of under 8.5 Å between them as it is. No layer has free carriers. The defect has the lowest form that a search found near its site, from starts that were built by rule or proposed by learned potentials. It's named as it was built, and its bonds show what it became. Only a few of the added and near atoms have a hole. Most near ones were picked for a bond to an added atom or for the largest change of their potential in our DFT code, so they aren't typical. Each charge has the spin that a search for lower electronic states found in our DFT code, and keeps it with the hole. Of the charges that stayed at the defect, those given are up to three that HSE06 has lowest as the Fermi level crosses the gap of In₀.₅Ga₀.₅As, with the one at its top, and the neutral one of a bare O vacancy. None under −4 was tried, and those over +4 only for some impurities and added protons. The defect's own images are removed by that model too, with static permittivities, and its cell is lined up with the clean stack at the far atoms. Each binding energy is calculated as a difference from the same line in a gas. A shift uses no measured value. The valence edge of In₀.₅Ga₀.₅As is its bulk's, at the layer's middle in the clean stack, in each functional's own bands, and a crystal's includes spin–orbit coupling. Its distance from this cell's last filled level is our DFT code's, with r²SCAN's for PBEsol. A measurement from the Fermi level is higher by that level's height over the edge. Against measurements, this study's HSE06 values (r²SCAN's at metals) were off on average by 0.32 eV (28.4%) in 55 shifts of atoms at interfaces or defects (with the right sign in 50 of the 51 of 0.3 eV or more), 0.33 eV (12.1%) in 16 shifts between layers (with the right sign in 16 of the 16 of 0.3 eV or more) and 0.42 eV (42% of a typical shift of 1 eV) in 38 lines counted from another element's or from a metal's Fermi level. Our marks are 25% with nine right signs in ten for each of the first two groups, and 0.5 eV for the third. By those, the first misses. Without GeO₂'s values, whose miss led us to change Ge's PAW file, the first group was 0.29 eV (26.6%) off, and the first misses. 49 more measured values have no calculated one. A measured peak's assignment to a bonding is itself often inferred, and some were measured on another shell, as Ga's and Ge's 3d. Of the shifts in the first two groups, Ga's 6 were 0.39 eV (55%) off, too small. As a test of the frozen core, HSE06's shifts between gas molecules were set against all-electron ΔSCF in PySCF: Ga 2p was, on average over 2 shifts, 0.08 eV (5%) too large. Each value is one atom's, in one small model, and atoms of one bonding differ by a few tenths of an eV in a glass. The core is frozen but for the hole."], "members": [{"member": "a vacancy of O (built at O117), 0.8 Å into the amorphous Al₂O₃ from interface 2: Ga6, 1.8 Å from the defect's centre, with bonds to two As and one In", "HSE06": -0.42, "r²SCAN": -0.43, "PBEsol": -0.35}, {"member": "a vacancy of O (built at O128), at interface 2: Ga8, 1.9 Å from the defect's centre, with bonds to two As and two O", "note": "With the defect in charge 0, some of its carriers may lie in one of the stack's own traps, and not on the defect; O175 lies 1.3 Å from its own site in the clean stack; 6 bonds beyond the defect's own atoms have formed or broken, so the changes include a rearrangement of the stack."}]}, {"quantity": "the change that the defect makes in an atom's In 3d binding energy, in eV, with the defect in charge 0", "methods_and_checks": ["XPS binding energies by ΔSCF in VASP 6.6.1, with plane waves to 420 eV and PAW potentials, in the screened hybrid HSE06, the meta-GGA r²SCAN and the GGA PBEsol, each self-consistent. A binding energy is the total energy with one core electron taken from one atom, less the ground state's, with the atoms held. The valence electrons relax about the hole. The hole is spherical and has no spin, and the other core electrons are frozen, so there are no multiplets, spin–orbit splittings, satellites or widths. The structures were relaxed beforehand in our DFT code's HSE06. The runs have the one k-point (¼, ¼, ¼). The electron leaves the cell, and the hole's periodic images are removed by this study's own solution of Komsa and Pasquarello's model, with the layers' calculated optical permittivities. That leaves a lone hole at its nearest interface, with the thick layer on each side going on for ever, and with any layer of under 8.5 Å between them as it is. No layer has free carriers. The defect has the lowest form that a search found near its site, from starts that were built by rule or proposed by learned potentials. It's named as it was built, and its bonds show what it became. Only a few of the added and near atoms have a hole. Most near ones were picked for a bond to an added atom or for the largest change of their potential in our DFT code, so they aren't typical. Each charge has the spin that a search for lower electronic states found in our DFT code, and keeps it with the hole. Of the charges that stayed at the defect, those given are up to three that HSE06 has lowest as the Fermi level crosses the gap of In₀.₅Ga₀.₅As, with the one at its top, and the neutral one of a bare O vacancy. None under −4 was tried, and those over +4 only for some impurities and added protons. The defect's own images are removed by that model too, with static permittivities, and its cell is lined up with the clean stack at the far atoms. Each binding energy is calculated as a difference from the same line in a gas. A shift uses no measured value. The valence edge of In₀.₅Ga₀.₅As is its bulk's, at the layer's middle in the clean stack, in each functional's own bands, and a crystal's includes spin–orbit coupling. Its distance from this cell's last filled level is our DFT code's, with r²SCAN's for PBEsol. A measurement from the Fermi level is higher by that level's height over the edge. Against measurements, this study's HSE06 values (r²SCAN's at metals) were off on average by 0.32 eV (28.4%) in 55 shifts of atoms at interfaces or defects (with the right sign in 50 of the 51 of 0.3 eV or more), 0.33 eV (12.1%) in 16 shifts between layers (with the right sign in 16 of the 16 of 0.3 eV or more) and 0.42 eV (42% of a typical shift of 1 eV) in 38 lines counted from another element's or from a metal's Fermi level. Our marks are 25% with nine right signs in ten for each of the first two groups, and 0.5 eV for the third. By those, the first misses. Without GeO₂'s values, whose miss led us to change Ge's PAW file, the first group was 0.29 eV (26.6%) off, and the first misses. 49 more measured values have no calculated one. A measured peak's assignment to a bonding is itself often inferred, and some were measured on another shell, as Ga's and Ge's 3d. Of the shifts in the first two groups, In's 2 were 0.20 eV (41%) off, too small. As a test of the frozen core, HSE06's shifts between gas molecules were set against all-electron ΔSCF in PySCF: In 3d was, in one shift, within 0.01 eV (1%). Each value is one atom's, in one small model, and atoms of one bonding differ by a few tenths of an eV in a glass. The core is frozen but for the hole."], "members": [{"member": "a vacancy of O (built at O117), 0.8 Å into the amorphous Al₂O₃ from interface 2: In7, 2.5 Å from the defect's centre, with bonds to two As, one Ga and one O", "HSE06": -0.48, "r²SCAN": -0.43, "PBEsol": -0.35}, {"member": "a vacancy of O (built at O128), at interface 2: In3, 3.1 Å from the defect's centre, with bonds to two As and two O", "note": "With the defect in charge 0, some of its carriers may lie in one of the stack's own traps, and not on the defect; O175 lies 1.3 Å from its own site in the clean stack; 6 bonds beyond the defect's own atoms have formed or broken, so the changes include a rearrangement of the stack."}]}, {"quantity": "the change that the defect makes in an atom's In 3d binding energy, in eV, with the defect in charge +2", "methods_and_checks": ["XPS binding energies by ΔSCF in VASP 6.6.1, with plane waves to 420 eV and PAW potentials, in the screened hybrid HSE06, the meta-GGA r²SCAN and the GGA PBEsol, each self-consistent. A binding energy is the total energy with one core electron taken from one atom, less the ground state's, with the atoms held. The valence electrons relax about the hole. The hole is spherical and has no spin, and the other core electrons are frozen, so there are no multiplets, spin–orbit splittings, satellites or widths. The structures were relaxed beforehand in our DFT code's HSE06. The runs have the one k-point (¼, ¼, ¼). The electron leaves the cell, and the hole's periodic images are removed by this study's own solution of Komsa and Pasquarello's model, with the layers' calculated optical permittivities. That leaves a lone hole at its nearest interface, with the thick layer on each side going on for ever, and with any layer of under 8.5 Å between them as it is. No layer has free carriers. The defect has the lowest form that a search found near its site, from starts that were built by rule or proposed by learned potentials. It's named as it was built, and its bonds show what it became. Only a few of the added and near atoms have a hole. Most near ones were picked for a bond to an added atom or for the largest change of their potential in our DFT code, so they aren't typical. Each charge has the spin that a search for lower electronic states found in our DFT code, and keeps it with the hole. Of the charges that stayed at the defect, those given are up to three that HSE06 has lowest as the Fermi level crosses the gap of In₀.₅Ga₀.₅As, with the one at its top, and the neutral one of a bare O vacancy. None under −4 was tried, and those over +4 only for some impurities and added protons. The defect's own images are removed by that model too, with static permittivities, and its cell is lined up with the clean stack at the far atoms. Each binding energy is calculated as a difference from the same line in a gas. A shift uses no measured value. The valence edge of In₀.₅Ga₀.₅As is its bulk's, at the layer's middle in the clean stack, in each functional's own bands, and a crystal's includes spin–orbit coupling. Its distance from this cell's last filled level is our DFT code's, with r²SCAN's for PBEsol. A measurement from the Fermi level is higher by that level's height over the edge. Against measurements, this study's HSE06 values (r²SCAN's at metals) were off on average by 0.32 eV (28.4%) in 55 shifts of atoms at interfaces or defects (with the right sign in 50 of the 51 of 0.3 eV or more), 0.33 eV (12.1%) in 16 shifts between layers (with the right sign in 16 of the 16 of 0.3 eV or more) and 0.42 eV (42% of a typical shift of 1 eV) in 38 lines counted from another element's or from a metal's Fermi level. Our marks are 25% with nine right signs in ten for each of the first two groups, and 0.5 eV for the third. By those, the first misses. Without GeO₂'s values, whose miss led us to change Ge's PAW file, the first group was 0.29 eV (26.6%) off, and the first misses. 49 more measured values have no calculated one. A measured peak's assignment to a bonding is itself often inferred, and some were measured on another shell, as Ga's and Ge's 3d. Of the shifts in the first two groups, In's 2 were 0.20 eV (41%) off, too small. As a test of the frozen core, HSE06's shifts between gas molecules were set against all-electron ΔSCF in PySCF: In 3d was, in one shift, within 0.01 eV (1%). Each value is one atom's, in one small model, and atoms of one bonding differ by a few tenths of an eV in a glass. The core is frozen but for the hole."], "members": [{"member": "a vacancy of O (built at O117), 0.8 Å into the amorphous Al₂O₃ from interface 2: In7, 3.1 Å from the defect's centre, with bonds to two As and one O", "HSE06": 0.71, "PBEsol": 0.61}, {"member": "a vacancy of O (built at O128), at interface 2: In3, 3.1 Å from the defect's centre, with bonds to two As and two O", "HSE06": 0.73, "r²SCAN": 0.7, "PBEsol": 0.6}]}]}